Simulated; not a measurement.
{"formula": "GeSe2", "space_group": "Fdd2", "property": "band gap", "method": {"name": "HSE06, without phonons or spin–orbit coupling, but for the values that name the coupling", "program": "dft", "known_error": "In our tests on 150 semiconductors to which it gave 1 to 4 eV, HSE06 missed the measured gap by 0.3 eV on average, and was up to about 1 eV too narrow in ionic ones."}, "notes": ["HSE06's band edges were sought on its k-mesh, at points where the ground state's bands lie at or near their edges, and where its own levels pointed to a narrower gap. So a place that symmetry doesn't fix is usually taken from those bands, and is only rough.", "Coordinates of k are in the reciprocal axes of the conventional cell."], "caution": "The crystal's structure or ground state is in some doubt; see the notes after the results.", "values": {"band_gap_eV": 2.48, "gap_type": "indirect", "valence_top_at": "near k = (1, 0.87, 0.2)", "conduction_bottom_at": "near k = (0, 0.28, 0.13)", "least_direct_gap_eV": 2.53, "least_direct_gap_at": "near k = (0, 0.43, 0.1)", "band_gap_with_spin_orbit_eV": 2.47}, "measured": ["Measured on GeSe2 (P21/c): band gap 2.74 eV (at an unstated temperature).", "Measured on GeSe2 (P21/c): band gap 2.5 eV (crystalline).", "Measured on GeSe2 (amorphous): optical gap 2.25 eV.", "Measured on GeSe2 (amorphous): optical gap 2.18 eV (298 K, Tauc gap)."], "structure": {"cell": {"a": 12.382, "b": 23.671, "c": 7.163}, "sites": [["Ge", "8a", 0, 0, 0], ["Ge", "16b", 0.1235, 0.1383, -0.0163], ["Se", "16b", 0.0484, 0.0746, 0.2051], ["Se", "16b", 0.0579, 0.1288, 0.6748], ["Se", "16b", 0.0866, 0.2306, 0.0891]], "relaxed_in": "r²SCAN+rVV10", "starting_structure": "a calculated one from the Materials Project"}, "ground_state": {"method": "r²SCAN+rVV10", "program": "dft", "energy_above_hull_meV_per_atom": 11, "band_gap_eV": 1.83, "magnetic_order": "none"}, "notes_on_the_results": {"notes": ["The gap with spin–orbit coupling is HSE06's, less the 0.01 eV that the coupling takes from the gap in r²SCAN on this structure.", "The remaining notes are on the crystal's structure and ground state.", "The crystal lies 11 meV per atom above another structure of this formula, one from the Materials Project in space group I-42d."]}, "run_times": {"this_property": ["HSE06 single point with band energies (18 atoms, 21 k-points, bands at 3 k-points): 70 s on 16 vCPUs (AMD EPYC).", "r²SCAN single point, 2 runs (18 atoms): 23 s (21 k-points) and 60 s (81 k-points) on 4 vCPUs (Intel Xeon 6975P-C).", "r²SCAN single point with band energies, 4 runs (18 atoms, 21 k-points): from 23 s (bands at 10 k-points) to 74 s (bands at 20 k-points) on 4 vCPUs, summing to 3.2 min.", "r²SCAN+SOC single point with band energies (18 atoms, 21 k-points, with a search for the band edges over many further k-points): 2.0 min on 16 vCPUs (AMD EPYC).", "Together these used 69 vCPU-minutes.", "Of these, the runs added for a study of the band edges with spin–orbit coupling (methods run: r²SCAN, r²SCAN+SOC) used 50 vCPU-minutes.", "A calculation may also rest on runs that weren't added for it."]}}